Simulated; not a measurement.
{"formula": "Sr3ZnPdO6", "space_group": "R-3c", "property": "orbital make-up of the electronic states", "method": {"name": "r²SCAN, with Löwdin's projections of the states", "program": "our DFT code", "known_error": "In our tests on 61 crystals, our DFT code and VASP agreed within 0.05 eV on a centre and 1 point on a share nine times in ten, but another choice of orbitals often changes a share by 10 to 60% of itself, and typically moves a centre by 0.1 eV, or by 0.3 for an early metal's d and 0.7 for a metal's p."}, "notes": ["Our DFT code projects the states on free atoms' orbitals, made orthogonal by Löwdin's method, and our own script averages over energy, so counts and shares are approximate.", "A shell's centre is the mean energy of the middle 80% of its filled states, over all its element's atoms, and its marks are the means around their 10% and 90% points. Its count includes its share of the bonds, so a formally empty shell has one too.", "What a shell has below the lowest energy that is counted, as in the 2s bands of N, O and F, is left out, so its count can be short.", "In our tests against measurement (in arXiv:1505.05245 and arXiv:2007.11150), r²SCAN put the d states of Zn and Cd 1.6 to 3.2 eV too high.", "Energies are from the valence-band top, and states are counted down to −12 eV, or −17 for Zn 3d. A shell may have gaps between its marks, so its centre is a mean and needn't be a level. Weight in a distant band can pull a mark far out, and the centre too.", "The shares of the highest filled and the lowest empty state are means over any states that are degenerate with them. Those within 0.3 eV can differ, since a flatter band nearby can outweigh that state.", "The rest of the states lies in shells that aren't named, such as most elements' outer s, or in no orbital, as between the atoms. Most metals' empty p shells aren't projected on, so their neighbours' counts and shares take in part of that weight.", "The empty d shell of Sr is projected on for the shares, and not for the counts.", "The d shell of Sr is wide enough to take in part of the neighbours' states, so its weight in the filled states can be too high.", "The remaining notes are on the crystal's structure and ground state.", "The gap of an oxide of Zn, Cd, In or tetravalent Sn in r²SCAN is often half the real one."], "structure": {"cell": {"a": 9.607, "c": 11.12}, "sites": [["Sr", "18e", 0.3658, 0, 0.25], ["Zn", "6a", 0, 0, 0.25], ["Pd", "6b", 0, 0, 0], ["O", "36f", 0.0211, 0.1731, 0.3871]], "relaxed_in": "r²SCAN", "starting_structure": "a guess, made by putting other elements into another crystal's structure, and relaxing or resizing it with learned potentials"}, "values": {"filled_shells": {"Zn 3d": {"electrons_per_atom": 10.0, "centre_eV": -4.85, "lower_mark_eV": -5.3, "upper_mark_eV": -3.1}, "Pd 4d": {"electrons_per_atom": 7.9, "centre_eV": -3.74, "lower_mark_eV": -5.4, "upper_mark_eV": -0.5}, "O 2p": {"electrons_per_atom": 5.2, "centre_eV": -2.11, "lower_mark_eV": -4.8, "upper_mark_eV": -0.6}}, "shares_within_0.3_eV_of_the_valence_band_top_percent": {"O 2p": 65, "Pd 4d": 25, "Zn 3d": 4, "Sr 4d": 3, "the rest": 3}, "shares_within_0.3_eV_of_the_conduction_band_bottom_percent": {"O 2p": 47, "Pd 4d": 40, "Sr 4d": 5, "the rest": 8}, "shares_of_the_highest_filled_state_percent": {"O 2p": 68, "Pd 4d": 24, "Zn 3d": 4, "Sr 4d": 2, "the rest": 2}, "shares_of_the_lowest_empty_state_percent": {"O 2p": 45, "Pd 4d": 41, "Sr 4d": 6, "the rest": 8}}, "ground_state": {"method": "r²SCAN", "program": "our DFT code", "energy_above_hull_meV_per_atom": 0, "magnetic_order": "none"}, "run_times": {"this_property": ["Our DFT code, r²SCAN single point with density of states, 2 runs (22 atoms, 4×4×4 k-mesh, 9×9×9 k-mesh for the density of states): 22 to 29 s each on 16 vCPUs (AMD EPYC).", "Of these, the runs added for the analysis of the shells (methods run: r²SCAN) used 5.9 vCPU-minutes.", "Of these, the runs added for the analysis of the band edges (methods run: r²SCAN) used 7.7 vCPU-minutes.", "A calculation may also rest on runs that weren't added for it."]}}